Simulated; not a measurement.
{"formula": "Ge2Sb2S5", "space_group": "P-3m1", "property": "surface energy and work function", "of": {"face": "(0 1 -1 3)", "terminations": ["S, with Ge2Sb2S at 0.27 Å beneath it as cut", "S, with S at 2.39 Å beneath it as cut"]}, "method": {"name": "r²SCAN+rVV10 on a slab", "program": "dft", "known_error": "In our r²SCAN tests, work functions were 0.2 eV too low on average and up to 0.7 (37 faces of 16 crystals), and five elements' mean surface energies within 21% of measurement; compounds' are untested."}, "notes": ["The surface stress is rough: in our test on one face of a metal, it went from 0.8 to 1.9 N/m with the mesh and the thickness.", "Layers, chains or molecules can stay where the learned potential left them, with forces under the limit, so the outer atoms' moves are unsure.", "The cut isn't flat, but goes round some atoms.", "The cut breaks 6.9 Sb–S (2.65 to 2.87 Å) and 2.7 Ge–S (2.48 Å) bonds per nm², for the two new faces together.", "The slab's two sides differ, so its energy and stress are their means, and any pair of numbers is in the order of the terminations.", "The slab is bare and stoichiometric. A learned potential (PET-OMat) chose its cut and starting positions, from which r²SCAN+rVV10 relaxed it, with its middle held. A reconstruction may have been missed, and no other thickness was tried.", "The values leave out spin–orbit coupling."], "caution": "Some of these results are doubtful; see the notes after them.", "values": {"mean_surface_energy_J_per_m2": 0.22, "work_function_eV": [4.46, 5.57], "mean_tensile_surface_stress_averaged_over_directions_N_per_m": 0.9, "outer_atoms_move_out_from_slab_middle_A": [{"S": 0.26}, {"S": -0.35}]}, "structure": {"cell": {"a": 3.788, "c": 16.532}, "sites": [["Ge", "2c", 0, 0, 0.3415], ["Sb", "2d", "1/3", "2/3", 0.1121], ["S", "1a", 0, 0, 0], ["S", "2d", "1/3", "2/3", 0.4127], ["S", "2d", "1/3", "2/3", 0.7969]], "relaxed_in": "r²SCAN+rVV10", "starting_structure": "a calculated one from the Alexandria database", "slab": {"atoms": 36, "thickness_A": 11.3, "surface_cell": {"a": 3.79, "b": 19.33, "gamma": 95.6}}}, "ground_state": {"method": "r²SCAN+rVV10", "program": "dft", "energy_above_hull_meV_per_atom": 141, "magnetic_order": "none"}, "notes_on_the_results": {"notes": ["Relaxing forms new Sb–S bonds of 2.53 Å in place of severed ones.", "It moves S atoms by up to 2.5 Å, so the values are of a face that has rearranged, and may no longer end as it was cut.", "The remaining notes are on the crystal's structure and ground state.", "The ground state's bands, in r²SCAN+rVV10, touch or overlap only slightly, and that functional can close a real gap."]}, "run_times": {"this_property": ["The learned potential PET-OMat, first guess at the structure, which DFT may not use (9 atoms): 10 s on 4 vCPUs (AMD EPYC).", "The learned potential PET-OMat, screening and relaxations of candidate slabs, 3 runs (at most 112 atoms): from 2.5 min (1 face) to 4.4 min (14 faces) on 16 vCPUs, summing to 9.4 min.", "r²SCAN+rVV10 relaxation in a fixed cell, 4 runs (cell with vacuum): from 7 s (9 atoms, 100 k-points, 5 steps) to 5.7 min (108 atoms, 9 k-points, 10 steps) on 16 vCPUs, summing to 12 min.", "r²SCAN+rVV10 single point (9 atoms, 225 k-points, cell with vacuum): 10 s on 4 vCPUs (AMD EPYC).", "r²SCAN+rVV10 single point, 7 runs: from 7 s (9 atoms, 900 k-points) to 4.0 min (108 atoms, 20 k-points, cell with vacuum) on 16 vCPUs, summing to 9.3 min.", "r²SCAN+rVV10 single point with band energies, 2 runs (cell with vacuum): 6 s (9 atoms, 225 k-points, bands at 16 k-points) and 2.3 min (54 atoms, 36 k-points, bands at 17 k-points) on 16 vCPUs (AMD EPYC).", "Together these used 8.8 vCPU-hours.", "These runs were for 4 cuts of its faces together."]}}